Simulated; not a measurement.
{"property": "core-level binding energies and their shifts (XPS)", "surface": "fluorinated monoclinic HfO₂(001), with 7.6 bridging F per nm²", "species": "ZrCl4 (zirconium tetrachloride), adsorbed whole. Its Zr is bonded to 1 F and 1 O of the surface; 2 of its Cl are each bonded to 1 Hf of the surface.", "structure_from": "r²SCAN+rVV10 in our DFT code relaxed it, after a search with a learned potential. It's the lowest structure found in which the adsorbate stays whole, and its reactions, which may lead lower, weren't searched for. In that functional it lies at -2.52 eV from the clean slab and the free adsorbate.", "series": ["Core levels after adsorption of compounds of Zr on fluorinated monoclinic HfO₂(001), with 7.6 bridging F per nm², changing the ligands", "Core levels after adsorption of the compounds MCl4 on fluorinated monoclinic HfO₂(001), with 7.6 bridging F per nm², changing the central atom M", "Core levels after adsorption of ZrCl4 on monoclinic HfO₂(001), changing how the surface is ended"], "slab": "The slab was cut from the bulk crystal, with 4 trilayers, of which the lowest is held. Water was split on it, at places that were sought with the learned potential PET-MAD and ranked in r²SCAN+rVV10, and each OH was then replaced by F. Its back has the same ending, which is held too. Here its cell has 16 F, 56 O, 32 Hf, Zr and 4 Cl in all, on 1.06 nm², which makes 0.95 of the added species per nm². A form in which half of the F have changed places with O is lower by about 0.01 eV for each F. The clean face is metastable, as a rearranged form of a slab of 104 atoms lies about 0.2 eV lower in r²SCAN+rVV10.", "definition": "A binding energy is the energy that takes one electron out of that atom's core shell, with the other electrons relaxed and the nuclei held, as in the main line of an X-ray photoelectron spectrum (XPS). It counts from the clean face's vacuum level, with the substrate's own lines held where they are on the clean face, as spectra are aligned in practice. A measured spectrum counts from the sample's Fermi level, and so lies several eV lower, so it's the distances between the lines here, the substrate's included, that compare with one. A shift is this line less the other, so that a positive one is a higher binding energy. Its initial-state part is the change in the depth of the shell's Kohn–Sham level without a hole, and its final-state part is the rest, which is negative where the hole is better screened. Satellites, multiplets and vibrations are left out.", "method": "Plane-wave PAW DFT in VASP 6.6.1, in r²SCAN, HSE06 and PBEsol, all on that one structure, with a cutoff of 450 eV, real-space projectors, Gaussian smearing of 0.05 eV, the Γ point, and the Coulomb kernel cut off across the vacuum. The PAW files are F, O, Hf_sv_GW, Zr_sv and Cl_GW. Each energy is the difference of two self-consistent total energies, with and without the hole (ΔSCF). The hole is spherical and has no spin, and the rest of the core is frozen. The runs have no spin. The electron leaves the slab. Our own classical correction turns the thin slab, with a hole in every cell, into a thick solid with one hole. It treats the hole as a charge in a layered dielectric (after Komsa and Pasquarello, Phys. Rev. Lett. 110, 095505, 2013), whose permittivity is the slab's own answer to a field in r²SCAN. With a hole the bands' fillings are held, with few or no empty bands, so VASP's warnings of too few bands and of their order are expected. The energy is minimised until a step gains under 3 meV, or for at most 16 steps (twice, if those still gain over 30), in PBEsol from the ground state's orbitals, and then in each other functional from the last one's. That aims at the state which grows out of the ground state, though where the hole pulls an empty level down, electrons can drift into it. Charges are Bader's, from critic2, and count the hole's own. They're only a rough guide to a shift, since a hole makes its atom's basin swell, and the border between two atoms of one element moves easily. So a species' gain of Bader electrons overstates what the hole draws from the slab, most of all where its atom is bonded to the surface. A bond here is a distance within about 0.4 Å of the sum of two covalent radii.", "scale": "The calculation gives only differences, so each functional is made to match one measured line of each element, which no shift depends on: Zr 3d5/2 at 178.8 eV from the Fermi level in zirconium (as given by the X-Ray Data Booklet), with HSE06 made to match r²SCAN on ZrCl4 gas instead; Cl 2p3/2 at 207.39 eV in HCl gas (as given by Beach, 1985); Hf 4f7/2 at 14.2 eV from the Fermi level in hafnium (as given by the X-Ray Data Booklet), with HSE06 made to match r²SCAN on HfCl4 gas instead; O 1s at 539.9 eV in H2O gas (as given by Ozaki et al., 2016); F 1s at 694.31 eV in HF gas (as given by Beach, 1985). ", "known_errors": "Our lab check was on OH, water and small molecules on oxides, half of them on TiO₂. r²SCAN missed 14 measured shifts between two lines of one element in one sample by 0.30 eV on average, or 11% of their mean size (HSE06 by 0.31 eV and PBEsol by 0.29 eV), and by 1.1 at most, and had the right sign in 14 of the 14 of 0.2 eV or more. It missed 4 distances between lines of unlike elements by 0.34 eV on average, or 0.16% (HSE06 by 0.26 eV and PBEsol by 0.53 eV), and by 0.5 at most. That met our own marks. It had no case like this one, with such a species on this sort of substrate, so these values' errors may be larger. A transition metal's own line in a compound is less sure: r²SCAN missed 6 measured shifts of Ti, Cr, Fe and Co between gases by 0.45 eV on average, or 18% (HSE06 by 0.30 eV). The scale of Zr and Hf is set in a metallic crystal, and carries over to other materials less well. On such scales r²SCAN's binding energies of gases were off from measurements by -0.1 to +0.1 eV for Sn, -1.2 to -0.3 eV for Ti, -1.1 to -0.3 eV for Cr, +0.3 to +0.4 eV for Fe and +0.2 to +0.9 eV for Co (at most 0.3%), and no other element was tested. A distance between such a line and another element's has that error too, and shifts between like compounds should be surer. On the molecules by which we chose the PAW files, r²SCAN's shifts differed on average from those of all-electron PySCF, whose whole core relaxes, by 0.05 eV for Zr (2%; 4 molecules; 0.05 eV in the final-state part alone), 0.09 eV for Cl (3%; 7 molecules; 0.03 eV in the final-state part alone), 0.04 eV for Hf (2%; 3 molecules; 0.25 eV in the final-state part alone), 0.03 eV for O (2%; 8 molecules; 0.05 eV in the final-state part alone) and 0.03 eV for F (3%; 8 molecules; 0.01 eV in the final-state part alone). In tests on a few insulators and semiconductors, a line moved by 0.03 eV on average and 0.16 at most with the holes twice as far apart, at the same coverage (21 holes, in PBEsol); by 0.03 eV on average and 0.10 at most with a thicker slab (9 holes, in PBEsol); by 0.01 eV on average and 0.08 at most with a finer k-mesh (15 holes, in PBEsol); by 0.03 eV on average and 0.13 at most with a cutoff of 600 eV and exact projectors (9 holes, in r²SCAN). Between our thin slabs of one compound, the distance of the substrate's own lines from each other varies by up to about 0.4 eV (0.7 in SrTiO₃). No shift of a surface species from a free molecule was checked against measurements, and such a one also has the error of the face's vacuum level. The lines are for this coverage, and include the field of the species in the other cells. In three PBEsol tests outside metals, a quarter of the coverage moved a line by 0.14 to 0.37 eV, or 14 to 27% of the species' change to the vacuum level. A line also depends on its structure: bonds 0.02 Å shorter moved one molecule's Hf 4f by 0.22 eV.", "substrate": {"about": "Its own lines are of a hole on one atom near the clean slab's middle, which is only 5 Å under its outermost atoms, moved by their initial-state shifts to the mean of that element's atoms there.", "binding_energy_eV": {"Hf 4f7/2": {"r²SCAN": 22.56, "HSE06": 22.59, "PBEsol": 22.15}, "O 1s": {"r²SCAN": 536.44, "HSE06": 536.48, "PBEsol": 536.52}}, "standard_deviation_of_those_atoms'_levels_in_r²SCAN_eV": {"Hf": 0.04, "O": 0.17}, "electronic_permittivity_in_the_slab's_middle_in_r²SCAN": 4.3, "change_of_the_vacuum_level_from_the_clean_face's_in_r²SCAN_eV": 0.56}, "lines": [{"line": "Zr 3d5/2", "atom": "Zr1", "which_is": "Zr in ZrCl4, bonded to 4 Cl, and to O and F of the surface", "atoms_like_it_with_itself": 1, "bond_lengths_ang": {"Cl": [2.32, 2.34, 2.5, 2.53], "surface O": [2.08], "surface F": [2.51]}, "height_over_the_clean_face's_outermost_heavy_atom_ang": 1.8, "binding_energy_eV": {"r²SCAN": 188.23, "HSE06": 188.29, "PBEsol": 187.79}, "shifts": [{"from": "free ZrCl4's Zr bonded to 4 Cl", "eV": {"r²SCAN": -1.12, "HSE06": -1.06, "PBEsol": -1.16}, "initial-state_part_in_r²SCAN_eV": -0.04, "final-state_part_in_r²SCAN_eV": -1.08}], "in_r²SCAN": {"bader_charge_without_and_with_the_hole_e": [2.46, 2.41], "species'_gain_of_bader_electrons_with_the_hole": 0.28, "correction_for_the_hole's_images_already_included_eV": 3.47}}, {"line": "Cl 2p3/2", "atom": "Cl2", "which_is": "Cl in ZrCl4, bonded to Zr, and to Hf of the surface", "atoms_like_it_with_itself": 2, "bond_lengths_ang": {"Zr": [2.53], "surface Hf": [2.62]}, "height_over_the_clean_face's_outermost_heavy_atom_ang": 1.4, "binding_energy_eV": {"r²SCAN": 204.68, "HSE06": 204.75, "PBEsol": 204.68}, "shifts": [{"from": "free ZrCl4's Cl bonded to Zr", "eV": {"r²SCAN": -1.32, "HSE06": -1.28, "PBEsol": -1.33}, "initial-state_part_in_r²SCAN_eV": -0.22, "final-state_part_in_r²SCAN_eV": -1.1}], "in_r²SCAN": {"bader_charge_without_and_with_the_hole_e": [-0.63, 0.06], "species'_gain_of_bader_electrons_with_the_hole": 0.18, "correction_for_the_hole's_images_already_included_eV": 3.35}}, {"line": "Cl 2p3/2", "atom": "Cl3", "which_is": "Cl in ZrCl4, bonded to Zr", "atoms_like_it_with_itself": 2, "bond_lengths_ang": {"Zr": [2.34]}, "height_over_the_clean_face's_outermost_heavy_atom_ang": 3.1, "binding_energy_eV": {"r²SCAN": 204.24, "HSE06": 204.29, "PBEsol": 204.25}, "shifts": [{"from": "free ZrCl4's Cl bonded to Zr", "eV": {"r²SCAN": -1.76, "HSE06": -1.74, "PBEsol": -1.75}, "initial-state_part_in_r²SCAN_eV": -0.76, "final-state_part_in_r²SCAN_eV": -1.0}], "in_r²SCAN": {"bader_charge_without_and_with_the_hole_e": [-0.58, 0.1], "species'_gain_of_bader_electrons_with_the_hole": 0.17, "range_of_the_like_atoms'_initial-state_shifts_from_this_one_eV": [0.0, 0.26], "correction_for_the_hole's_images_already_included_eV": 3.57}}, {"line": "Hf 4f7/2", "atom": "Hf4", "which_is": "surface Hf bonded to 4 O and 2 F, and to Cl of the species", "atoms_like_it_with_itself": 1, "bond_lengths_ang": {"O": [1.93, 2.06, 2.15, 2.26], "F": [2.09, 2.17], "species Cl": [2.66]}, "height_over_the_clean_face's_outermost_heavy_atom_ang": -1.0, "binding_energy_eV": {"r²SCAN": 22.61, "HSE06": 22.65, "PBEsol": 22.2}, "shifts": [{"from": "the substrate's own line", "eV": {"r²SCAN": 0.05, "HSE06": 0.06, "PBEsol": 0.05}, "initial-state_part_in_r²SCAN_eV": -0.15, "final-state_part_in_r²SCAN_eV": 0.2}], "in_r²SCAN": {"bader_charge_without_and_with_the_hole_e": [2.65, 2.8], "correction_for_the_hole's_images_already_included_eV": 3.05}}, {"line": "Hf 4f7/2", "atom": "Hf5", "which_is": "surface Hf bonded to 4 O and 2 F, and to Cl of the species", "atoms_like_it_with_itself": 1, "bond_lengths_ang": {"O": [1.99, 2.05, 2.09, 2.24], "F": [2.08, 2.17], "species Cl": [2.62]}, "height_over_the_clean_face's_outermost_heavy_atom_ang": -1.1, "binding_energy_eV": {"r²SCAN": 23.01, "HSE06": 23.06, "PBEsol": 22.55}, "shifts": [{"from": "the substrate's own line", "eV": {"r²SCAN": 0.45, "HSE06": 0.47, "PBEsol": 0.41}, "initial-state_part_in_r²SCAN_eV": 0.3, "final-state_part_in_r²SCAN_eV": 0.15}], "in_r²SCAN": {"bader_charge_without_and_with_the_hole_e": [2.65, 2.79], "correction_for_the_hole's_images_already_included_eV": 3.07}}, {"line": "O 1s", "atom": "O6", "which_is": "surface O bonded to 2 Hf, and to Zr of the species", "atoms_like_it_with_itself": 1, "bond_lengths_ang": {"Hf": [2.05, 2.05], "species Zr": [2.08]}, "height_over_the_clean_face's_outermost_heavy_atom_ang": -0.2, "binding_energy_eV": {"r²SCAN": 536.5, "HSE06": 536.56, "PBEsol": 536.56}, "shifts": [{"from": "the substrate's own line", "eV": {"r²SCAN": 0.06, "HSE06": 0.08, "PBEsol": 0.04}, "initial-state_part_in_r²SCAN_eV": -0.06, "final-state_part_in_r²SCAN_eV": 0.12}], "in_r²SCAN": {"bader_charge_without_and_with_the_hole_e": [-1.27, -0.78], "correction_for_the_hole's_images_already_included_eV": 3.17}}, {"line": "F 1s", "atom": "F7", "which_is": "surface F bonded to 2 Hf, and to Zr of the species", "atoms_like_it_with_itself": 1, "bond_lengths_ang": {"Hf": [2.17, 2.2], "species Zr": [2.51]}, "height_over_the_clean_face's_outermost_heavy_atom_ang": 0.1, "binding_energy_eV": {"r²SCAN": 691.21, "HSE06": 691.19, "PBEsol": 691.1}, "in_r²SCAN": {"bader_charge_without_and_with_the_hole_e": [-0.78, -0.05], "correction_for_the_hole's_images_already_included_eV": 3.17}}], "agreement_of_the_functionals": {"shifts_whose_sign_they_agree_on": 4, "shifts_whose_sign_they_disagree_on": 0, "other_shifts_within_0.1_eV_of_zero_in_one_or_more": 2, "their_mean_span": "0.05 eV, or 6% of the shifts' mean size"}, "clean_face's_top_atoms'_binding_energies_in_r²SCAN_eV": ["F bonded to 2 Hf, 0.0 Å deep: 690.91", "Hf bonded to 4 O and 2 F, 1.1 Å deep: 22.73", "O bonded to 2 Hf, 0.2 Å deep: 535.68", "Hf bonded to 5 O and 2 F, 1.4 Å deep: 22.87", "O bonded to 3 Hf, 1.7 Å deep: 536.38", "O bonded to 4 Hf, 2.5 Å deep: 536.84", "F bonded to 2 Hf, 0.6 Å deep: 691.46"], "structure": {"about": "In Å, with z along the outward normal. The atoms with lines are numbered, and the rest of the species and the slab's nearest atoms follow.", "cell_ang": [[10.179, 0.0, 0.0], [0.0, 10.368, 0.0], [0.0, 0.0, 24.0]], "atoms": ["Zr1 0.00 0.00 0.00", "Cl2 2.51 0.04 -0.36", "Cl3 -0.18 -1.94 1.31", "Hf4 -3.45 -0.36 -2.77", "Hf5 1.73 -0.38 -2.83", "O6 0.19 0.67 -1.96", "F7 0.57 -1.79 -1.66", "Cl 0.08 1.80 1.47", "Cl -2.45 0.30 -0.39", "O -4.87 0.71 -2.03", "O 2.94 1.05 -3.52", "Hf -0.45 2.14 -3.23", "O -2.14 1.03 -3.53", "F 3.31 -1.69 -2.52", "O 1.14 -1.88 -4.16", "F -4.45 -1.89 -1.75", "O -3.95 -1.88 -4.20", "F -1.78 -1.70 -2.47", "Hf -0.39 -3.09 -3.15", "O 0.63 0.65 -4.48", "O -4.46 0.66 -4.52", "F 0.69 3.24 -1.83", "O 0.47 -4.41 -1.97", "Hf -5.51 2.14 -3.17", "Hf 2.21 1.76 -5.44", "Hf -5.44 -3.09 -3.17", "Hf -2.89 1.73 -5.44", "Hf 0.00 -0.88 -5.85", "Hf -5.08 -0.88 -5.85", "F -1.75 3.58 -2.41"]}, "run_times": ["the ground state of a slab in VASP, in PBEsol and then r²SCAN and then HSE06, with its answer to a field (109 atoms): 2,698 s on 16 vCPUs (Intel Xeon).", "a core hole of a slab in VASP, in PBEsol and then r²SCAN and then HSE06, 7 runs (109 atoms): 1,331 to 2,287 s each on 16 vCPUs (AMD EPYC, Intel Xeon)."]}